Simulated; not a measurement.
{"series": "Core levels after adsorption of compounds of Hf on Si(100)-(2×1), with one OH and one H on each dimer, and every OH on the same side of the row", "what_changes": "the ligands", "about": "These values are gathered from the members' own records, and the series may have further members that aren't given here. A pair of members is compared in the methods that have both. The methods disagree on it if two put it in opposite orders, each by more than any stated margin, and it's otherwise too close to tell if one is within that margin. Signs are counted likewise. A percentage is null where the mean size is within the margin. Agreement between methods doesn't show that they're right.", "quantities": [{"quantity": "Hf 4f7/2 binding energy from the clean face's vacuum level, in eV", "methods_and_checks": ["Plane-wave PAW DFT in VASP 6.6.1, as the difference of total energies with and without a core hole, corrected on a surface for the hole's periodic images. Each functional takes the same structure, which r²SCAN+rVV10 in our DFT code relaxed, mostly from a learned potential's proposal. Each element's binding energies are tied to one measured line, so the functionals' agreement on their size shows little, and it's their changes between members that test them. The runs have a frozen core, and on our test molecules r²SCAN's 2p shifts of Al, Si, P and S were on average 6 to 7% larger than all-electron PySCF's, by up to 0.6 eV, and some metals' were off by as large a share or more. A small shift whose initial- and final-state parts nearly cancel can be off by a larger one. A member with unlike atoms of an element gives the sort that its note names. Unless the quantity names an element, that atom can be of another element from one member to the next, as the one that binds comes first. Outside metals each face has its own zero, its vacuum level, so a change of binding energy between faces includes that of their potentials, and spectra wouldn't show it as it stands. Members can differ in their site and coverage, and their own records have the known errors."], "members": [{"member": "HfF4", "note": "4f7/2 of Hf in HfF4, bonded to 4 F, and to 2 O of the surface; its own record has a doubt; its sort is unchecked against measurements. Its energy was slow to settle, probably as electrons drifted into a level that the hole pulls down, so every functional's value may include some or all of that transfer.", "r²SCAN": 21.87, "HSE06": 21.92, "PBEsol": 21.45}, {"member": "HfCl4", "note": "4f7/2 of Hf in HfCl4, bonded to 4 Cl, and to 2 O of the surface; its own record has a doubt; its sort is unchecked against measurements. Its energy was slow to settle, probably as electrons drifted into a level that the hole pulls down, so every functional's value may include some or all of that transfer.", "r²SCAN": 21.74, "HSE06": 21.76, "PBEsol": 21.32}, {"member": "HfBr4", "note": "4f7/2 of Hf in HfBr4, bonded to 4 Br, and to O of the surface; its own record has a doubt; its sort is unchecked against measurements. Its energy was slow to settle, probably as electrons drifted into a level that the hole pulls down, so every functional's value may include some or all of that transfer.", "r²SCAN": 21.83, "HSE06": 21.88, "PBEsol": 21.43}, {"member": "HfI4", "note": "4f7/2 of Hf in HfI4, bonded to 4 I, and to O of the surface; its own record has a doubt; its sort is unchecked against measurements. Its energy was slow to settle, probably as electrons drifted into a level that the hole pulls down, so every functional's value may include some or all of that transfer.", "r²SCAN": 21.56, "HSE06": 21.63, "PBEsol": 21.19}, {"member": "Hf(OMe)4", "note": "4f7/2 of Hf in Hf(OMe)4, bonded to 4 O, and to O of the surface; its sort is unchecked against measurements", "r²SCAN": 20.98, "HSE06": 20.99, "PBEsol": 20.63}, {"member": "HfCp(NMe2)3", "note": "4f7/2 of Hf in HfCp(NMe2)3 (which has no bond to the surface), bonded to 3 N and 5 C; its sort is unchecked against measurements", "r²SCAN": 20.5, "HSE06": 20.45, "PBEsol": 20.2}, {"member": "Hf(NEtMe)4", "note": "4f7/2 of Hf in Hf(NEtMe)4, bonded to 4 N, and to O of the surface; its sort is unchecked against measurements", "r²SCAN": 19.95, "HSE06": 19.94, "PBEsol": 19.64}], "agreement": {"margin": 0.1, "all methods": {"on_each_member's_sign": {"agree": 7, "disagree": 0}, "on_each_pair's_order": {"agree": 19, "disagree": 0, "too_close_to_tell": 2}}, "HSE06 against r²SCAN": {"on_each_member's_sign": {"agree": 7, "disagree": 0}, "on_each_pair's_order": {"agree": 19, "disagree": 0, "too_close_to_tell": 2}, "mean_difference": 0.02, "mean_absolute_difference_as_percent_of_the_mean_size": 0.2, "mean_absolute_difference_in_changes_between_members_as_percent_of_their_mean_size": 5.7}, "PBEsol against r²SCAN": {"on_each_member's_sign": {"agree": 7, "disagree": 0}, "on_each_pair's_order": {"agree": 19, "disagree": 0, "too_close_to_tell": 2}, "mean_difference": -0.367, "mean_absolute_difference_as_percent_of_the_mean_size": 1.7, "mean_absolute_difference_in_changes_between_members_as_percent_of_their_mean_size": 6.9}}}, {"quantity": "shift of the named atom's line from the free molecule's, in eV", "methods_and_checks": ["Plane-wave PAW DFT in VASP 6.6.1, as the difference of total energies with and without a core hole, corrected on a surface for the hole's periodic images. Each functional takes the same structure, which r²SCAN+rVV10 in our DFT code relaxed, mostly from a learned potential's proposal. Each element's binding energies are tied to one measured line, so the functionals' agreement on their size shows little, and it's their changes between members that test them. The runs have a frozen core, and on our test molecules r²SCAN's 2p shifts of Al, Si, P and S were on average 6 to 7% larger than all-electron PySCF's, by up to 0.6 eV, and some metals' were off by as large a share or more. A small shift whose initial- and final-state parts nearly cancel can be off by a larger one. A member with unlike atoms of an element gives the sort that its note names. Unless the quantity names an element, that atom can be of another element from one member to the next, as the one that binds comes first. Outside metals each face has its own zero, its vacuum level, so a change of binding energy between faces includes that of their potentials, and spectra wouldn't show it as it stands. Members can differ in their site and coverage, and their own records have the known errors."], "members": [{"member": "HfF4", "note": "4f7/2 of Hf in HfF4, bonded to 4 F, and to 2 O of the surface; counted from free HfF4's Hf bonded to 4 F; its own record has a doubt; its sort is unchecked against measurements. Its energy was slow to settle, probably as electrons drifted into a level that the hole pulls down, so every functional's value may include some or all of that transfer.", "r²SCAN": -3.34, "HSE06": -3.36, "PBEsol": -3.41}, {"member": "HfCl4", "note": "4f7/2 of Hf in HfCl4, bonded to 4 Cl, and to 2 O of the surface; counted from free HfCl4's Hf bonded to 4 Cl; its own record has a doubt; its sort is unchecked against measurements. Its energy was slow to settle, probably as electrons drifted into a level that the hole pulls down, so every functional's value may include some or all of that transfer.", "r²SCAN": -2.53, "HSE06": -2.51, "PBEsol": -2.57}, {"member": "HfBr4", "note": "4f7/2 of Hf in HfBr4, bonded to 4 Br, and to O of the surface; counted from free HfBr4's Hf bonded to 4 Br; its own record has a doubt; its sort is unchecked against measurements. Its energy was slow to settle, probably as electrons drifted into a level that the hole pulls down, so every functional's value may include some or all of that transfer.", "r²SCAN": -2.05, "HSE06": -2.0, "PBEsol": -2.07}, {"member": "HfI4", "note": "4f7/2 of Hf in HfI4, bonded to 4 I, and to O of the surface; counted from free HfI4's Hf bonded to 4 I; its own record has a doubt; its sort is unchecked against measurements. Its energy was slow to settle, probably as electrons drifted into a level that the hole pulls down, so every functional's value may include some or all of that transfer.", "r²SCAN": -1.73, "HSE06": -1.71, "PBEsol": -1.77}, {"member": "Hf(OMe)4", "note": "4f7/2 of Hf in Hf(OMe)4, bonded to 4 O, and to O of the surface; counted from free Hf(OMe)4's Hf bonded to 4 O; its sort is unchecked against measurements", "r²SCAN": -0.55, "HSE06": -0.56, "PBEsol": -0.57}, {"member": "HfCp(NMe2)3", "note": "4f7/2 of Hf in HfCp(NMe2)3 (which has no bond to the surface), bonded to 3 N and 5 C; counted from free HfCp(NMe2)3's Hf bonded to 3 N and 5 C; its sort is unchecked against measurements", "r²SCAN": 0.05, "HSE06": 0.06, "PBEsol": 0.02}, {"member": "Hf(NEtMe)4", "note": "4f7/2 of Hf in Hf(NEtMe)4, bonded to 4 N, and to O of the surface; counted from free Hf(NEtMe)4's Hf bonded to 4 N; its sort is unchecked against measurements", "r²SCAN": -0.19, "HSE06": -0.19, "PBEsol": -0.22}], "agreement": {"margin": 0.1, "all methods": {"on_each_member's_sign": {"agree": 6, "disagree": 0, "too_close_to_tell": 1}, "on_each_pair's_order": {"agree": 21, "disagree": 0}}, "HSE06 against r²SCAN": {"on_each_member's_sign": {"agree": 6, "disagree": 0, "too_close_to_tell": 1}, "on_each_pair's_order": {"agree": 21, "disagree": 0}, "mean_difference": 0.01, "mean_absolute_difference_as_percent_of_the_mean_size": 1.2, "mean_absolute_difference_in_changes_between_members_as_percent_of_their_mean_size": 1.8}, "PBEsol against r²SCAN": {"on_each_member's_sign": {"agree": 6, "disagree": 0, "too_close_to_tell": 1}, "on_each_pair's_order": {"agree": 21, "disagree": 0}, "mean_difference": -0.0357, "mean_absolute_difference_as_percent_of_the_mean_size": 2.4, "mean_absolute_difference_in_changes_between_members_as_percent_of_their_mean_size": 1.2}}}, {"quantity": "C 1s binding energy from the clean face's vacuum level, in eV", "methods_and_checks": ["Plane-wave PAW DFT in VASP 6.6.1, as the difference of total energies with and without a core hole, corrected on a surface for the hole's periodic images. Each functional takes the same structure, which r²SCAN+rVV10 in our DFT code relaxed, mostly from a learned potential's proposal. Each element's binding energies are tied to one measured line, so the functionals' agreement on their size shows little, and it's their changes between members that test them. The runs have a frozen core, and on our test molecules r²SCAN's 2p shifts of Al, Si, P and S were on average 6 to 7% larger than all-electron PySCF's, by up to 0.6 eV, and some metals' were off by as large a share or more. A small shift whose initial- and final-state parts nearly cancel can be off by a larger one. A member with unlike atoms of an element gives the sort that its note names. Unless the quantity names an element, that atom can be of another element from one member to the next, as the one that binds comes first. Outside metals each face has its own zero, its vacuum level, so a change of binding energy between faces includes that of their potentials, and spectra wouldn't show it as it stands. Members can differ in their site and coverage, and their own records have the known errors."], "members": [{"member": "Hf(OMe)4", "note": "1s of C in Hf(OMe)4, bonded to 3 H and O; its sort is unchecked against measurements", "r²SCAN": 290.84, "HSE06": 290.86, "PBEsol": 290.76}, {"member": "HfCp(NMe2)3", "note": "1s of C in HfCp(NMe2)3 (which has no bond to the surface), bonded to 3 H and N; its sort is unchecked against measurements", "r²SCAN": 290.4, "HSE06": 290.42, "PBEsol": 290.34}, {"member": "Hf(NEtMe)4", "note": "1s of C in Hf(NEtMe)4, bonded to 3 H and N; its sort is unchecked against measurements", "r²SCAN": 289.78, "HSE06": 289.8, "PBEsol": 289.72}], "agreement": {"margin": 0.1, "all methods": {"on_each_member's_sign": {"agree": 3, "disagree": 0}, "on_each_pair's_order": {"agree": 3, "disagree": 0}}, "HSE06 against r²SCAN": {"on_each_member's_sign": {"agree": 3, "disagree": 0}, "on_each_pair's_order": {"agree": 3, "disagree": 0}, "mean_difference": 0.02, "mean_absolute_difference_as_percent_of_the_mean_size": 0.0, "mean_absolute_difference_in_changes_between_members_as_percent_of_their_mean_size": 0.0}, "PBEsol against r²SCAN": {"on_each_member's_sign": {"agree": 3, "disagree": 0}, "on_each_pair's_order": {"agree": 3, "disagree": 0}, "mean_difference": -0.0667, "mean_absolute_difference_as_percent_of_the_mean_size": 0.0, "mean_absolute_difference_in_changes_between_members_as_percent_of_their_mean_size": 1.9}}}, {"quantity": "N 1s binding energy from the clean face's vacuum level, in eV", "methods_and_checks": ["Plane-wave PAW DFT in VASP 6.6.1, as the difference of total energies with and without a core hole, corrected on a surface for the hole's periodic images. Each functional takes the same structure, which r²SCAN+rVV10 in our DFT code relaxed, mostly from a learned potential's proposal. Each element's binding energies are tied to one measured line, so the functionals' agreement on their size shows little, and it's their changes between members that test them. The runs have a frozen core, and on our test molecules r²SCAN's 2p shifts of Al, Si, P and S were on average 6 to 7% larger than all-electron PySCF's, by up to 0.6 eV, and some metals' were off by as large a share or more. A small shift whose initial- and final-state parts nearly cancel can be off by a larger one. A member with unlike atoms of an element gives the sort that its note names. Unless the quantity names an element, that atom can be of another element from one member to the next, as the one that binds comes first. Outside metals each face has its own zero, its vacuum level, so a change of binding energy between faces includes that of their potentials, and spectra wouldn't show it as it stands. Members can differ in their site and coverage, and their own records have the known errors."], "members": [{"member": "HfCp(NMe2)3", "note": "1s of N in HfCp(NMe2)3 (which has no bond to the surface), bonded to 2 C and Hf; its sort is unchecked against measurements", "r²SCAN": 402.94, "HSE06": 402.97, "PBEsol": 403.11}, {"member": "Hf(NEtMe)4", "note": "1s of N in Hf(NEtMe)4, bonded to 2 C and Hf; its sort is unchecked against measurements", "r²SCAN": 402.33, "HSE06": 402.37, "PBEsol": 402.52}], "agreement": {"margin": 0.1, "all methods": {"on_each_member's_sign": {"agree": 2, "disagree": 0}, "on_each_pair's_order": {"agree": 1, "disagree": 0}}, "HSE06 against r²SCAN": {"on_each_member's_sign": {"agree": 2, "disagree": 0}, "on_each_pair's_order": {"agree": 1, "disagree": 0}, "mean_difference": 0.035, "mean_absolute_difference_as_percent_of_the_mean_size": 0.0, "mean_absolute_difference_in_changes_between_members_as_percent_of_their_mean_size": 1.6}, "PBEsol against r²SCAN": {"on_each_member's_sign": {"agree": 2, "disagree": 0}, "on_each_pair's_order": {"agree": 1, "disagree": 0}, "mean_difference": 0.18, "mean_absolute_difference_as_percent_of_the_mean_size": 0.0, "mean_absolute_difference_in_changes_between_members_as_percent_of_their_mean_size": 3.3}}}]}